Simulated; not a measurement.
{"formula": "Ag2NiGaF7", "space_group": "Imma", "property": "magnetic ground state among collinear orders", "method": {"name": "r²SCAN+U (U = 2.4 eV on Ni)", "program": "dft", "known_error": "On oxides and halides with a U in our tests, it told rightly whether a magnet has a net moment or is an antiferromagnet in 158 of 184, missed measured ordered moments by 0.3 μB on average, and gave an order to 10 of 11 that really have none. Its competing phases and elements may have used one too. Put on one zero, their energies agreed within 0.13 meV per atom in nine of ten, but about one magnetic run in fifty ended in another state."}, "notes": ["The moments are spins alone, and a site's is that within a sphere whose radius is about 0.4 of its atom's shortest bond.", "In our tests on five chlorides and bromides, the gap in r²SCAN with a U was up to 1.5 eV too narrow. We have tested no fluoride, whose gap may be several eV too narrow."], "caution": "Some of these results are doubtful; see the notes after them.", "structure": {"cell": {"a": 7.264, "b": 10.22, "c": 7.688}, "sites": [["Ag", "4a", 0, 0, 0], ["Ag", "4c", 0.25, 0.25, 0.25], ["Ni", "4d", 0.25, 0.25, 0.75], ["Ga", "4b", 0, 0, 0.5], ["F", "4e", 0, 0.25, 0.8532], ["F", "8h", 0, 0.0906, 0.2832], ["F", "16j", 0.1892, 0.114, 0.5715]], "relaxed_in": "r²SCAN+U (U = 2.4 eV on Ni)", "starting_structure": "a calculated one from the Materials Cloud three-dimensional crystals database, as copied in the data set Massive Atomic Diversity"}, "values": {"magnetic_order": "antiferromagnetic", "kind_of_order_is_decided_in_this_method": true, "net_moment_μB_per_formula_unit": 0.0, "site_moments_μB": {"Ni": [1.75, -1.75]}, "list_of_orders": [{"order": "the ground state's order (spins opposed in all of the Ni–Ni pairs at 3.63 Å and all at 6.39 Å)", "energy_meV_per_magnetic_atom": -7.9}, {"order": "spins opposed in all of the Ni–Ni pairs at 3.63 Å and half at 6.39 Å", "energy_meV_per_magnetic_atom": -7.4}, {"order": "spins opposed in all of the Ni–Ni pairs at 3.63 Å and none at 6.39 Å", "energy_meV_per_magnetic_atom": -6.8}, {"order": "spins opposed in half of the Ni–Ni pairs at 3.63 Å and half at 6.39 Å", "energy_meV_per_magnetic_atom": -3.9}, {"order": "parallel spins", "energy_meV_per_magnetic_atom": 0}]}, "ground_state": {"method": "r²SCAN+U", "program": "dft", "energy_above_hull_meV_per_atom": 2}, "notes_on_the_results": {"notes": ["By their coarse meshes of k-points, the list's energies can be several meV off.", "Spins are opposed in all of the Ni–Ni pairs at 3.63 Å. The spins form alternating (110) layers, 3.0 Å apart.", "This is the lowest state found from eight collinear starts. The list's distances and energies, per Ni, are from rougher runs with fewer k-points, on the structure relaxed from parallel spins. With the full k-points, and relaxed only where that promised a gain, this state lies 7.9 meV per Ni below parallel spins. Relaxing this order promised next to no gain, so its structure is the one to which the parallel start relaxed. The list leaves out further states, from −1.1 up."]}}